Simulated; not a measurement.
{"formula": "CuAlSnSe4", "space_group": "I-4", "property": "point defect", "of": {"defect": "Al on Sn's site"}, "method": {"name": "HSE06 supercell at one k-point, with the atoms held where r²SCAN+rVV10 left them after a search in PBEsol, and corrected for its size", "program": "VASP 6.6.1, with our DFT code for the band gap and the permittivities, and pydefect 0.10.1 for the correction"}, "notes": ["Charges from +1 to −1 were calculated, in a supercell of 56 atoms whose images lie 11.1 Å apart. There, at one mean-value k-point, away from Γ, VASP relaxed seven defect structures with PBEsol, and then, with r²SCAN+rVV10, the best at each charge that the defect held. A relaxation stops, often at its first step in the second functional, once it is predicted to gain under 4 meV more in the first or 8 meV in the second, and that gain is counted. One that runs out of steps may have up to 50 meV left. The size correction (after Kumagai and Oba) uses a static permittivity of 10.0 to 11.6 by axis.", "Only the nearest neighbours are listed, so longer bonds may be left out.", "A shallow level's depth isn't the hybrid's own, since the model takes its mass and permittivity from the study in r²SCAN.", "The remaining notes are on the crystal's structure and ground state.", "r²SCAN+rVV10 puts Cu's and Ag's filled d levels too high, so such a compound's gap is typically 0.6 to 1.1 eV too narrow, and can close."], "caution": "Some of these results are doubtful; see the notes after them.", "values": {"host_band_gap_eV": 1.59, "stable_charges": [0, -1], "transition_levels": [{"charges": "0/-1", "above_valence_band_eV": 0.07, "below_conduction_band_eV": 1.52, "kind": "shallow acceptor"}]}, "structure": {"cell": {"a": 5.561, "c": 11.12}, "sites": [["Cu", "2a", 0, 0, 0], ["Al", "2b", 0, 0, 0.5], ["Sn", "2c", 0, 0.5, 0.25], ["Se", "8g", 0.2257, 0.2719, 0.6244]], "relaxed_in": "r²SCAN+rVV10", "starting_structure": "a calculated one from the Materials Project"}, "ground_state": {"method": "r²SCAN+rVV10", "program": "our DFT code", "energy_above_hull_meV_per_atom": 11, "magnetic_order": "none"}, "notes_on_the_results": {"notes": ["VASP then ran HSE06 on two of the defect's structures and on the perfect cell, with the atoms held. Those are the states that were stable in r²SCAN or might become so, and the hybrid hasn't tested any other charge. The valence-band top is the perfect cell's highest level, moved by r²SCAN's step from its k-point to the true top, and the gap of 1.6 eV is HSE06's by our DFT code. These values leave out spin–orbit coupling, which narrows the ground state's gap by 0.04 eV.", "As the Fermi level rises through the gap, the defect's charge goes from 0 to −1. (0/−1) is shallow: no deeper state of its hole was found, and a hydrogen-like model with a calculated band mass of 0.57 free-electron masses binds it by roughly 0.07 eV. No positive state was found to be stable in the gap.", "Counting from the valence-band top, the study from r²SCAN+rVV10's energies, in the same gap, has (0/−1) shallow, about 0.07 eV from the valence-band top by a hydrogen-like model.", "At a charge of −1, it has 4 Se at 2.40 Å, where Sn had 4 Se at 2.56 Å.", "In HSE06 some of the charge is in a band at a charge of 0, so that state is left out.", "These further numbers aren't settled. A state at a charge of 0 isn't counted, since some of the charge is in a band. If it is counted, then by HSE06's own states, at 0 and −1, (0/−1) lies 0.14 eV above the valence-band top. The energy of so spread a hole depends on the cell. At its one k-point, the perfect crystal's highest filled level lies 0.11 eV below the valence-band top, and the hole gains up to 0.10 eV by exchange with itself."], "on_the_method": {"known_error": "This sort of defect wasn't checked systematically, but donors' levels deeper than 0.1 eV were 0.3 eV from measured ones on average, and anion vacancies' 0.5 eV."}}, "run_times": {"this_property": ["Our DFT code, r²SCAN single point, 2 runs (7 atoms): 9 s (4×4×4 k-mesh) and 14 s (245 k-points) on 4 vCPUs (AMD EPYC).", "Our DFT code, r²SCAN single point with band energies, 2 runs (7 atoms, 128 k-points): 9 s (bands at 3 k-points) and 23 s (bands at 126 k-points) on 4 vCPUs (AMD EPYC).", "Our DFT code, HSE06 single point with band energies (7 atoms, 5×5×5 k-mesh, bands at 2 k-points): 74 s on 16 vCPUs (Intel Xeon).", "Our DFT code, r²SCAN single point with band energies (7 atoms, 128 k-points, bands at 4 k-points): 13 s on 4 vCPUs (Intel Xeon).", "Our DFT code, r²SCAN DFPT Γ-point phonons, permittivity and Born charges with their ground state (7 atoms, 128 k-points, 432-point k-mesh for the density and further k-points of its own for the field's response): 2.2 min on 16 vCPUs (Intel Xeon).", "pydefect, finite-size charge corrections, 7 runs: 2 to 3 s each on 4 vCPUs (AMD EPYC), summing to 15 s.", "Its runs, timed or not, include those on the perfect crystal, and the semilocal search for the defect's structures."]}}